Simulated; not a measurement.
{"property": "binding of a point defect to a dislocation", "host": "Si", "host_structure": "diamond-cubic", "dislocation": "90° Shockley partial", "burgers_vector": "1/6⟨112⟩, 2.22 Å long", "line": "⟨110⟩", "glide_plane": "{111}", "form": "glide set, with the double-period reconstruction", "defect": "C in place of Si", "series": ["Substitutes for Si, and its vacancy, at the 90° Shockley partial (double period) in Si, by defect", "C in place of Si at the dislocations of Si, by dislocation", "Substitutional C at the 90° Shockley partial (double period) in diamond-cubic elements, by host"], "definition": "The defect's energy in the perfect crystal less that at its best place found at the core, each over the same cell without it, so that a positive value means attraction. The defect is defined by the atoms added and removed, and may take any shape. The main value has the Fermi level at the middle of each method's own gap, and on each side the charge that HSE06 makes stable there, among those found. The cores' own bands keep their filling.", "cell": "A periodic cell of 576 atoms, 15.4 Å long along the line, has two straight dislocations of opposite sign, joined by a ribbon of intrinsic stacking fault. Each lies 19 Å from the nearest other, and the cell was strained to cancel its mean stress, except along the line. One dislocation takes the defect.", "method": "Plane-wave PAW DFT in our DFT code, at 0 K, with no vibrations or spin–orbit coupling. Every run has a cutoff of 330 eV (the middle of its fade, and below the program's default for many elements) and Gaussian smearing of 0.01 eV. r²SCAN relaxed the structures, at its own lattice. The values in HSE06 and a dielectric-dependent r²SCAN hybrid (8.5% exact exchange, which is 1/ε∞ in r²SCAN) are single points on those. Each supercell's energy follows our DFT code's search for lower electronic states, magnetic ones included. The reference is a perfect supercell of 576 atoms with the same length along the line. Forces are under 0.02 eV/Å, at the k-point (¼, ¼, ¼). Charged cells have Kumagai and Oba's correction, with r²SCAN's static permittivity (a mean of 11.7), and the two cells are aligned by the potential at the atoms farthest from the cores. A charge counts only where our own test finds its carriers bound to the defect, and not spread through the cell or along a core. A carrier that only a hybrid's own relaxation would trap is missed.", "search": "At the core the learned potential PET-MAD made 79 relaxations, from unlike sites and from random leaps. At each charge of the main search another learned potential relaxed 59 starts. DFT relaxed 16 structures: the lowest of those and some sites picked for their strain or bonding, and at other charges its own lowest and some with a bond opened. The perfect crystal was searched likewise, with 3 in DFT.", "known_errors": "This kind of calculation missed its small check against measurements. In Si, r²SCAN binds neutral O 44% and neutral B 90% more strongly than measured, and neutral Au 53% more weakly, though measurements average over sites. A weaker check of sites, mostly against images of nitride alloys, passed with 9 of 10: in eight cases in GaN, AlN and diamond (four from one experiment) r²SCAN puts the solute on the observed side of the core, as its size alone would, and in GaN it picks the dislocation that gathers more Al, but not the one that gathers more Mg. Binding energies in other hosts, and the charge levels, are unchecked. In 15 repeats, a cell with 1.8 times the atoms changed r²SCAN's binding by 0.025 eV (3%) on average, and by up to 0.08 eV (20%) for a charged dopant in GaAs. In 5, a longer line changed it by 0.016 eV (1%) on average. In 29 random cases, two searches from different seeds, one twice as wide and neither with exchanges of atoms, gave main values within 0.05 eV in 25. For a vacancy and an interstitial in SiC they differed by 0.6 and 0.7 eV (19 and 66%). In 6 cases the energy at some charge differed by over 0.1 eV, so the other charges and the levels are less sure. On 67 bindings in 14 semiconductors, r²SCAN in VASP differed by 0.024 eV (2%) on average, and at most by 0.18 eV (43%), for Cu in InP. That leaves out five in which VASP ended in another spin state, and those in which it gave no value. In 58 tests of r²SCAN, PBEsol and RPBE on small cells, these settings gave forces within 0.5% of those at 600 eV with the default cores.", "charge": {"at_the_core": 0, "in_the_perfect_crystal": 0}, "binding_energy_eV": {"r²SCAN": 0.9, "HSE06": 0.93, "dielectric-dependent r²SCAN hybrid": 0.92}, "agreement": "All find attraction. They span 0.03 eV, or 3% of their mean size.", "by_charge": {"+2": {"r²SCAN at the core": "leaves holes in a band", "r²SCAN in the perfect crystal": "leaves holes in a band"}, "0": {"r²SCAN at the core": "4 Si at 1.95–1.99 Å, 0.0 μB", "r²SCAN in the perfect crystal": "4 Si at 2.01–2.02 Å, 0.0 μB", "binding_eV": {"r²SCAN": 0.9, "HSE06": 0.93}}, "−1": {"r²SCAN at the core": "3 Si at 1.89–1.90 Å, 1.0 μB, but not stable while the clean core is neutral, so the core itself may hold these carriers", "r²SCAN in the perfect crystal": "not calculated"}, "−2": {"r²SCAN at the core": "3 Si at 1.84–1.89 Å, 0.0 μB, but not stable while the clean core is neutral, so the core itself may hold these carriers", "r²SCAN in the perfect crystal": "leaves electrons in a band"}}, "charge_levels": {"about": "Transitions between the charges that count, in eV above the perfect crystal's valence edge, so with no shallow, hydrogen-like ones. HSE06 has only the charges that r²SCAN makes stable in or near its gap, at the core or in the crystal. The core's are given only within the window in which the clean core stays neutral, as judged by the clean array's bands and by opening a bond to trap two carriers.", "r²SCAN": {"crystal's_gap": 0.77, "in_the_perfect_crystal": "none found", "window": [0.07, 0.59], "at_the_core": "none found", "binding_eV_with_the_Fermi_level_at_the_window's_ends": [0.9, 0.9]}, "HSE06": {"crystal's_gap": 1.15, "in_the_perfect_crystal": "none found", "window": [0.09, 0.97], "at_the_core": "none found", "binding_eV_with_the_Fermi_level_at_the_window's_ends": [0.93, 0.93]}}, "by_place": {"about": "r²SCAN's binding at each unlike place that it relaxed, with the charge 0 there and in the perfect crystal.", "columns": ["x from the core's middle (Å)", "y", "the clean site's volume (% over the crystal's)", "nearest atoms", "binding (eV)"], "rows": [[-2.2, -3.6, -5.9, "4 Si at 1.95–1.99 Å", 0.9], [1.1, -3.5, -5.3, "4 Si at 1.95–2.00 Å", 0.76], [-3.2, -2.8, -3.9, "4 Si at 1.97–2.00 Å", 0.63], [-11.0, -8.9, 0.1, "4 Si at 2.01–2.02 Å", -0.01, "between the dislocations"], [0.7, -0.5, 0.0, "4 Si at 1.97–2.08 Å", -0.21], [0.2, 2.8, 6.6, "4 Si at 2.02–2.10 Å", -0.72]]}, "structures_in_r²SCAN": {"about": "Of the main states. Atoms are given in Å from the guest, with z along the line, and at the core y normal to {111}. The crystal's nearest neighbours are 2.36 Å apart. A Löwdin charge depends on its basis, and suits only a comparison of the two places.", "clean_core": {"period_ang": 7.7, "in_7.70_ang_of_line": {"rings_of_3_4_5_or_7_atoms": {"5": 4, "7": 8}, "atoms_without_their_four_usual_neighbours": {}}, "shortest_and_longest_bonds_ang": {"Si–Si": [2.31, 2.46]}, "least_and_greatest_bond_angle_deg": [94, 134]}, "at_the_core": {"ang_from_the_core's_middle": 4.2, "side": "the extra half-plane's (compressed)", "clean_site's_Voronoi_volume_percent_over_the_crystal's": -5.9, "clean_site's_neighbours": {"Si": 4}, "electron's_potential_energy_at_the_clean_site_over_the_far_atoms'_eV": 0.29, "nearest_atoms": "4 Si at 1.95–1.99 Å", "ang_off_its_site": 0.03, "host_atoms_that_moved_over_0.3_bonds": 0, "Lowdin_charge_e": -0.81, "moment_added_to_the_cell_muB": 0.0, "atoms": ["C 0.00 0.00 0.00", "Si 1.82 0.71 0.13", "Si -0.02 -1.96 -0.01", "Si -0.90 0.70 1.62", "Si -0.83 0.78 -1.64", "Si 1.55 3.03 0.63", "Si -0.64 3.04 1.61", "Si 3.15 0.02 -1.75", "Si 1.04 -2.94 1.87", "Si -3.11 0.14 -1.89", "Si -2.17 -2.94 -0.03", "Si -3.16 0.09 1.85", "Si 1.04 -2.96 -1.89", "Si 3.15 0.03 1.96", "Si 0.05 0.12 -3.75", "Si 0.05 0.13 3.75", "Si -0.68 3.17 -1.93"]}, "in_the_perfect_crystal": {"nearest_atoms": "4 Si at 2.01–2.02 Å", "ang_off_its_site": 0.0, "host_atoms_that_moved_over_0.3_bonds": 0, "Lowdin_charge_e": -0.77, "moment_added_to_the_cell_muB": 0.0, "relaxation_volume_from_the_cell's_pressure_ang3": -25.1, "atoms": ["C 0.00 0.00 0.00", "Si 0.00 2.01 0.00", "Si -1.90 -0.67 0.00", "Si 0.95 -0.67 1.65", "Si 0.95 -0.67 -1.65", "Si -1.08 3.05 1.88", "Si -1.08 3.05 -1.88", "Si -3.24 0.00 -1.88", "Si -3.24 0.00 1.88", "Si -2.15 -3.06 0.00", "Si 1.08 -3.06 1.87", "Si 1.08 -3.06 -1.87", "Si 2.17 3.05 0.00", "Si 3.24 0.01 1.87", "Si 3.24 0.01 -1.87", "Si 0.00 0.00 -3.76", "Si 0.00 0.00 3.76"]}}, "run_times": ["r²SCAN relaxation of the host alone in the dipole's cell, with a search for lower electronic states, in our DFT code (576 atoms): 339 s on 32 vCPUs (AMD EPYC).", "a search of a defect's sites and shapes, with the learned potential PET-MAD, 2 runs (576 atoms): 168 to 278 s each on 16 vCPUs (AMD EPYC, Intel Xeon).", "r²SCAN relaxation of the defect in the dipole's cell, with a search for lower electronic states, in our DFT code, 16 runs (576 atoms): 324 to 942 s each on 32 vCPUs (AMD EPYC).", "relaxations with a learned potential, and not DFT, 7 runs (576 atoms): 4 to 14 s each on one shared H100.", "r²SCAN relaxation of the host after the guest has left, in the dipole's cell, with a search for lower electronic states, in our DFT code (576 atoms): 350 s on 32 vCPUs (AMD EPYC).", "HSE06 single point of the defect in the dipole's cell, with a search for lower electronic states, in our DFT code (576 atoms): 46 s on one H200.", "HSE06 single point of the host alone in the dipole's cell, with a search for lower electronic states, in our DFT code (576 atoms): 44 s on one H200.", "r²SCAN relaxation of carriers that the clean core traps, in the dipole's cell, with a search for lower electronic states, in our DFT code, 2 runs (576 atoms): 328 to 339 s each on 32 vCPUs (AMD EPYC).", "dielectric-dependent r²SCAN hybrid single point of the defect in the dipole's cell, with a search for lower electronic states, in our DFT code (576 atoms): 57 s on one H200.", "dielectric-dependent r²SCAN hybrid single point of the host alone in the dipole's cell, with a search for lower electronic states, in our DFT code (576 atoms): 54 s on one H200.", "r²SCAN relaxation of the host alone in the perfect supercell, with a search for lower electronic states, in our DFT code (576 atoms): 321 s on 32 vCPUs (AMD EPYC).", "r²SCAN relaxation of the defect in the perfect supercell, with a search for lower electronic states, in our DFT code, 3 runs (576 atoms): 323 to 426 s each on 32 vCPUs (AMD EPYC).", "HSE06 single point of the defect in the perfect supercell, with a search for lower electronic states, in our DFT code (576 atoms): 44 s on one H200.", "HSE06 single point of the host alone in the perfect supercell, with a search for lower electronic states, in our DFT code (576 atoms): 47 s on one H100.", "dielectric-dependent r²SCAN hybrid single point of the defect in the perfect supercell, with a search for lower electronic states, in our DFT code (576 atoms): 59 s on one H200.", "dielectric-dependent r²SCAN hybrid single point of the host alone in the perfect supercell, with a search for lower electronic states, in our DFT code (576 atoms): 56 s on one H200."]}